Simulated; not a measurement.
{"formula": "LaCuSe2", "space_group": "P2_1/c", "property": "point defect", "of": {"defect": "Se vacancy", "site": ["Se", "4e", 0.4088, 0.1144, 0.7229]}, "method": {"name": "DD-RSH-CAM supercell at one k-point, with the atoms held where r²SCAN left them after a search in PBEsol, and corrected for its size", "program": "VASP 6.6.1, with our DFT code for the band gap and the permittivities, our DFT code for the step to the valence-band top, and pydefect 0.10.1 for the correction", "known_error": "Seven anion vacancies' levels were 0.2 eV from measured ones on average. Any check of this hybrid's levels against measurement, here or in the notes, used r²SCAN's step from the supercell's highest filled level to the valence-band top. None was repeated with the hybrid's own step, which is used here. That step is calculated in our DFT code, and is taken to be the same in VASP."}, "notes": ["Only the nearest neighbours are listed, so longer bonds may be left out.", "The remaining notes are on the crystal's structure and ground state.", "r²SCAN puts Cu's and Ag's filled d levels too high, so such a compound's gap is typically 0.6 to 1.1 eV too narrow, and can close."], "caution": "Some of these results are doubtful; see the notes after them.", "values": {"host_band_gap_eV": 1.91, "stable_charges": [2, 0], "further_charges_may_be_stable": true, "transition_levels": [{"charges": "+2/0", "above_valence_band_eV": 1.15, "below_conduction_band_eV": 0.76}]}, "structure": {"cell": {"a": 6.853, "b": 7.596, "c": 7.24, "beta": 97.26}, "sites": [["La", "4e", 0.191, 0.0503, 0.2999], ["Cu", "4e", 0.4314, 0.6571, 0.452], ["Se", "4e", 0.0901, 0.7249, 0.4985], ["Se", "4e", 0.4088, 0.1144, 0.7229]], "relaxed_in": "r²SCAN", "starting_structure": "a measured one from the Crystallography Open Database"}, "ground_state": {"method": "r²SCAN", "program": "our DFT code", "energy_above_hull_meV_per_atom": 0, "magnetic_order": "none"}, "notes_on_the_results": {"notes": ["Charges from +2 to 0 were calculated, in a supercell of 48 atoms whose images lie 10.2 Å apart. There, at one mean-value k-point, away from Γ, VASP relaxed eight defect structures with PBEsol, and then, with r²SCAN, the best at each charge that the defect held. A relaxation stops, often at its first step in the second functional, once it is predicted to gain under 4 meV more in the first or 8 meV in the second, and that gain is counted. One that runs out of steps may have up to 50 meV left. The size correction (after Kumagai and Oba) uses a static permittivity of 17 to 21 by axis. Of two sites it is on the one that is lowest at a charge of +2, by 0.06 eV in PBEsol. Its other charges were started only there, and on another site its levels may differ.", "VASP then ran DD-RSH-CAM on three of the defect's structures and on the perfect cell, with the atoms held. Those are the states that were stable in r²SCAN or might become so, and the hybrid hasn't tested any other charge. The valence-band top is the perfect cell's highest level, moved by DD-RSH-CAM's own step from its k-point to the true top, and the gap of 1.9 eV is DD-RSH-CAM's by our DFT code. The step from the perfect cell's highest filled level to the valence-band top is 0.36 eV, by two DD-RSH-CAM runs in our DFT code on r²SCAN's structures: the perfect supercell at its one k-point, and the crystal's own cell on a k-mesh. Having only one k-point shifts that level, usually downwards through the exact exchange, and counting the step from it cancels that error. DD-RSH-CAM's share of exact exchange falls from 100% at short range to 11% at long range, which is the inverse of the crystal's electronic permittivity, and is half way between at 0.4 Å. In our tests DD-RSH-CAM gives Cu₂O its measured gap, but makes those of CuCl, CuBr and CuI 0.5 to 0.8 eV too wide.", "As the Fermi level rises through the gap, the defect's charge seems to go from +2 to 0. (+2/0) lies 1.15 eV above the valence-band top and 0.76 eV below the conduction-band bottom. It takes more than one electron at once, but there the charge +1 lies 0.04 eV higher, so near that a negative U isn't shown. No negative state was found to be stable in the gap.", "Counting from the valence-band top, the study from r²SCAN's energies, in HSE06's gap of 1.7 eV, has (+2/0) at 0.93 eV. That puts (+2/0) 0.80 eV below HSE06's conduction-band bottom.", "At a charge of +2, one Cu atom nearby moves 1.4 Å away from the site, and then has 4 Se at 2.38 to 2.51 Å and 1 Cu at 2.78 Å. At a charge of 0, its 3 nearest Cu (at first 2.48 to 2.64 Å away) move by up to 0.4 Å outwards and 0.4 Å inwards.", "Much of the conduction-band bottom lies on La, whose 4f levels r²SCAN misplaces, so the defect's levels are less sure than usual. No run was made at a negative charge, since the search stops where PBEsol shows no level of the defect's own for more electrons, so such a state isn't ruled out.", "The study in r²SCAN has these doubts, which the hybrid hasn't tested. A separate search, for the crystal's doping limits, found this defect lower, with a formation energy at the valence-band top of 4.51 eV at a charge of −1 and 6.07 eV at −2, though perhaps on another site. So a stable charge or a level may be missing or wrong here."]}, "run_times": {"this_property": ["Our DFT code, r²SCAN DFPT permittivity and Born charges with their ground state (16 atoms, 60 k-points, further k-points of its own for the field's response): 2.5 min on 16 vCPUs (AMD EPYC).", "Our DFT code, RPA@r²SCAN dielectric matrix at one q-point with its ground state (16 atoms, 2 k-points, 1,560 empty bands, 150 eV screening cutoff): 59 s on 16 vCPUs (AMD EPYC).", "Our DFT code, DD-RSH-CAM single point (16 atoms, 40 k-points): 8.6 min on 16 vCPUs (AMD EPYC).", "Our DFT code, DD-RSH-CAM's screened stand-in single point with band energies (16 atoms, 40 k-points, bands at 1 k-point): 7.4 min on 16 vCPUs (AMD EPYC).", "Our DFT code, r²SCAN single point (16 atoms, 36 k-points): 19 s on 4 vCPUs (AMD EPYC).", "Our DFT code, HSE06 single point with band energies (16 atoms, 40 k-points, bands at 1 k-point): 4.7 min on 16 vCPUs (AMD EPYC).", "Our DFT code, r²SCAN single point with band energies (16 atoms, 60 k-points, bands at 4 k-points): 26 s on 4 vCPUs (AMD EPYC).", "Our DFT code, r²SCAN DFPT Γ-point phonons, permittivity and Born charges with their ground state (16 atoms, 60 k-points, further k-points of its own for the field's response): 4.2 min on 16 vCPUs (AMD EPYC).", "pydefect, finite-size charge corrections, 9 runs: 1 to 3 s each on 4 vCPUs, summing to 20 s.", "Our DFT code, DD-RSH-CAM single point of the perfect supercell for the step to the valence-band top (48 atoms, 1 k-point): 36 s on 16 vCPUs (Intel Xeon).", "Our DFT code, DD-RSH-CAM single point with band edges for the step to the valence-band top (16 atoms, 64 k-points): 76 s on 16 vCPUs (Intel Xeon).", "Its runs, timed or not, include those on the perfect crystal, and the semilocal search for the defect's structures."]}}